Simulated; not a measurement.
{"formula": "MnN", "space_group": "P6_3/mmc", "property": "altermagnetism and spin splitting", "method": {"name": "r²SCAN", "program": "dft", "known_error": "Its classing of a given order agreed with a second analysis for all 137 antiferromagnets in our tests, so it is as sure as the calculated order and structure."}, "notes": ["The remaining notes are on the crystal's structure and ground state.", "r²SCAN can give a metal moments that are too large, or that the real one lacks, and can choose the wrong order.", "r²SCAN's large moments on Mn made several metals' volumes over 5% too large in our tests."], "caution": "The crystal's structure or ground state is in some doubt; see the notes after the results.", "structure": {"cell": {"a": 2.899, "c": 5.076}, "sites": [["Mn", "2a", 0, 0, 0], ["N", "2c", "1/3", "2/3", 0.25]], "relaxed_in": "r²SCAN", "starting_structure": "a guess, made by putting other elements into a known structure and scaling its cell"}, "values": {"is_altermagnet": false, "largest_spin_moment_within_a_sphere_μB": 3.19, "best_other_order_less_best_altermagnet_meV_per_magnetic_atom": -64}, "measured": ["Measured on MnN (theta-MnN, tetragonally distorted NaCl type, I4/mmm): ordered moment 3.3 μB (for Mn, 300 K, neutron powder diffraction)."], "ground_state": {"method": "r²SCAN", "program": "dft", "energy_above_hull_meV_per_atom": 126, "magnetic_order": "antiferromagnetic"}, "notes_on_the_results": {"notes": ["In the calculated order, spins are opposed in all of the Mn–Mn pairs at 2.54 Å and in 2/3 at 2.90 Å. The real crystal's pattern can be another.", "It isn't an altermagnet, since a translation takes one spin's atoms to the other's, which makes the two spins' bands the same at every k-point. Of the orders that were searched, the best altermagnet lies 64 meV per Mn higher. That compares the best order of each sort on the structure and k-points of the search's rougher runs, and so leaves out what each gains by relaxing.", "The remaining notes are on the crystal's structure and ground state.", "The crystal lies 126 meV per atom above another structure of this formula, one from the Materials Project in space group Fm-3m.", "A non-collinear magnetic order, of which none was calculated, is likely to be lower.", "In its magnetic order, a distortion shifts atoms by up to 0.05 Å, which is averaged out in the structure that is given."]}}